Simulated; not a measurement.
{"formula": "CaMnP2O7", "space_group": "P2_1/c", "property": "refractive index and optical absorption", "method": {"name": "r²SCAN+U by independent particles, moved to HSE06's gap, without excitons, local fields, phonons or spin–orbit coupling", "program": "dft", "known_error": "We have no test on magnets, and in our tests on 54 other crystals with direct gaps over 1.2 eV, it missed the refractive index measured below the gap by 3% on average."}, "notes": ["In a magnet one shift for all transitions is crude, and those within an ion's own shell, which colour many such crystals, are missing.", "The onsets share the error of HSE06's gap. We have no test on such salts of divalent manganese, and in our tests on ten ionic halides without moments, to which it gave 4 to 6 eV, HSE06 was 1.1 to 2.6 eV narrower than the measured band gap.", "The remaining notes are on the crystal's structure and ground state.", "In our tests on oxides of divalent Mn or Ni, the gap in r²SCAN with a U was mostly too narrow, by up to 1.8 eV.", "r²SCAN+U can choose the wrong magnetic order, or give one to a crystal that really has none."], "caution": "The crystal's structure or ground state is in some doubt; see the notes after the results.", "values": {"refractive_index_at_long_wavelengths": 1.65, "electronic_permittivity": 2.74, "refractive_index_at_589_nm": 1.67, "refractive_index_at_589_nm_by_polarisation": {"nearly perpendicular to the ab plane": 1.65, "at 5° from a": 1.67, "along b": 1.68}, "birefringence_at_long_wavelengths": 0.024, "birefringence_at_589_nm": 0.025, "abbe_number": 71, "onset_of_direct_absorption_at_1_per_μm_eV": 6.49, "onset_above_band_gap_eV": 0.77, "onset_of_direct_absorption_at_10_per_μm_eV": 7.94, "direct_absorption_at_589_nm_per_μm": 0, "efficiency_of_an_ideal_solar_cell_0.5_μm_thick_by_direct_absorption_percent": 0.0}, "structure": {"cell": {"a": 7.376, "b": 8.848, "c": 9.165, "beta": 116.42}, "sites": [["Ca", "4e", 0.2397, 0.0552, 0.3835], ["Mn", "4e", 0.2615, 0.0608, 0.8776], ["P", "4e", 0.0325, 0.7497, 0.4692], ["P", "4e", 0.4616, 0.7378, 0.2718], ["O", "4e", 0.0125, 0.1078, 0.635], ["O", "4e", 0.0486, 0.6083, 0.3818], ["O", "4e", 0.1102, 0.2329, 0.9533], ["O", "4e", 0.2499, 0.7108, 0.1149], ["O", "4e", 0.3854, 0.2443, 0.2968], ["O", "4e", 0.4568, 0.6178, 0.8596], ["O", "4e", 0.4839, 0.5973, 0.3758]], "relaxed_in": "r²SCAN+U (U = 1.7 eV on Mn)", "starting_structure": "a calculated one from the Alexandria database"}, "ground_state": {"method": "r²SCAN+U", "program": "dft", "energy_above_hull_meV_per_atom": 18, "magnetic_order": "antiferromagnetic"}, "notes_on_the_results": {"notes": ["Every transition is moved up by 1.07 eV, which makes the least direct gap 5.76 eV, as in HSE06. The band gap in HSE06 is 5.72 eV, and without phonons nothing is absorbed between the two.", "The transition across r²SCAN+U's least direct gap, at Γ, is forbidden or nearly so: its Kane energy 2|p|²/m is under 0.01 eV. The first transition at that point whose mean Kane energy is 1 eV or more lies 2.56 eV higher.", "Direct absorption that is under 1 per μm, but can still matter in a thick piece, begins at the least direct gap of 5.76 eV.", "Some polarisation reaches 1 per μm at 6.47 eV, and at 6.64 eV all of them do, a spread of 0.17 eV. The first polarisation lies along c and the last at 39° from a, 77° apart. In between, the strongest absorption falls back to 1.7 per μm, at 6.59 eV.", "Up to 13 eV, the mean ε₂, smoothed by 0.1 eV, has a peak of 3.5 at 11.7 eV.", "The remaining notes are on the crystal's structure and ground state.", "The crystal lies 18 meV per atom above another structure of this formula, a measured one (COD 4030862) in space group P-1."]}, "run_times": {"this_property": ["HSE06 single point with band energies (44 atoms, 12 k-points, bands at 6 k-points, spin-polarised): 2.1 min on 16 vCPUs (Intel Xeon).", "r²SCAN+U single point with independent-particle optics (44 atoms, 72 k-points, 36-point k-mesh for the optics, 314 bands, k·p interpolation between the k-points, spin-polarised): 4.9 min on 16 vCPUs (Intel Xeon).", "r²SCAN+U single point with independent-particle optics (44 atoms, 72 k-points, 1 k-point for the optics, 118 empty bands, spin-polarised): 4.4 min on 16 vCPUs (Intel Xeon).", "Together these used 3.0 vCPU-hours."]}}